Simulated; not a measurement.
{"formula": "BiCdCl", "space_group": "Cm", "property": "band gap", "method": {"name": "HSE06, without phonons or spin–orbit coupling, but for the values that name the coupling", "program": "dft", "known_error": "In our tests on 56 compounds of Tl, Pb or Bi, HSE06 without spin–orbit coupling missed the measured gap by 0.5 eV on average, and was usually too wide."}, "notes": ["HSE06's band edges were sought on its k-mesh, at points where the ground state's bands lie at or near their edges, and where its own levels pointed to a narrower gap. So a place that symmetry doesn't fix is usually taken from those bands, and is only rough.", "The change that spin–orbit coupling makes to the gap is from HSE06 made self-consistent with it.", "The gap with the coupling is the one to compare with measurement.", "In our tests on 16 gaps under 4 eV, HSE06 with the coupling was 0.2 eV narrower than measured on average, and it can be 1 eV narrower in an ionic crystal.", "Coordinates of k are in the reciprocal axes of the conventional cell.", "The remaining notes are on the crystal's structure and ground state.", "The ground state's two gaps alone don't show whether spin–orbit coupling has inverted the bands."], "caution": "Some of these results are doubtful; see the notes after them.", "values": {"band_gap_eV": 0.87, "gap_type": "indirect", "valence_top_at": "near k = (0.83, 0, −0.25)", "conduction_bottom_at": "near k = (0.57, 0, 0.08)", "least_direct_gap_eV": 1.11, "least_direct_gap_at": "near k = (0.61, 0, 0.02)", "band_gap_with_spin_orbit_eV": 0.28, "least_direct_gap_with_spin_orbit_eV": 0.38}, "structure": {"cell": {"a": 13.331, "b": 4.282, "c": 7.495, "beta": 121.96}, "sites": [["Bi", "2a", 0, 0, 0], ["Bi", "2a", 0.3236, 0, 0.7577], ["Cd", "2a", 0.0995, 0, 0.7464], ["Cd", "2a", 0.3213, 0, 0.3824], ["Cl", "2a", 0.5412, 0, 0.4742], ["Cl", "2a", 0.7702, 0, 0.1564]], "relaxed_in": "r²SCAN+rVV10", "starting_structure": "a calculated one from the Alexandria database"}, "ground_state": {"method": "r²SCAN+rVV10", "program": "dft", "energy_above_hull_meV_per_atom": 88, "band_gap_eV": 0.62, "band_gap_with_spin_orbit_eV": 0.16, "magnetic_order": "none"}, "notes_on_the_results": {"notes": ["At their nearest, the two edges' k-points lie 0.28 Å⁻¹ apart.", "In so narrow a gap the coupling may have inverted the bands, which this calculation doesn't check."]}, "run_times": {"this_property": ["HSE06 single point with band energies, 2 runs (6 atoms, bands at 7 k-points): 25 s (54 k-points) and 27 s (108 k-points) on 16 vCPUs.", "HSE06+SOC single point with band energies, 5 runs (6 atoms, 54 k-points): from 3.6 min (bands at 5 k-points) to 5.7 min (bands at 10 k-points) on 16 vCPUs (Intel Xeon), summing to 24 min.", "Together these used 6.7 vCPU-hours."]}}